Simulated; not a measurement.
{"formula": "ErI3", "space_group": "C2/m", "property": "refractive index and optical absorption", "method": {"name": "r²SCAN+rVV10 by independent particles, moved to HSE06's gap, without excitons, local fields, phonons or spin–orbit coupling", "program": "our DFT code", "known_error": "We have no test with 4f electrons held in the core, and in our tests on 54 other crystals with direct gaps over 1.2 eV, it missed the refractive index measured below the gap by 3% on average."}, "notes": ["The onsets share the error of HSE06's gap. In our tests on six semiconductors with 4f electrons in the core, HSE06's gap was narrower than the measured one, mostly an edge of absorption, by 0.35 eV on average and by up to 0.6.", "Coordinates of k are in the reciprocal axes of the conventional cell.", "The remaining notes are on the crystal's structure and ground state.", "Er is calculated as trivalent, with its 4f electrons held in the core, so their moment and levels are left out. Its PAW file is pslibrary's, regenerated with an added f projector that was set by agreement with VASP.", "The gap in r²SCAN+rVV10 is usually too narrow, but the 4f levels that are left out, above all Pr's and Tb's, can really lie inside a wide gap, and make the real one narrower still.", "With spin–orbit coupling a gap in r²SCAN+rVV10 is usually too narrow, so it needn't be nearer the real one than the gap without.", "The ground state's values with spin–orbit coupling are our DFT code's without it, plus the changes that VASP finds in r²SCAN, since our DFT code can't add it with our PAW files that hold 4f electrons in the core."], "caution": "Some of these results are doubtful; see the notes after them.", "values": {"refractive_index_at_long_wavelengths": 2.09, "electronic_permittivity": 4.36, "refractive_index_at_589_nm": 2.18, "refractive_index_at_589_nm_by_polarisation": {"perpendicular to the ab plane": 2.15, "along a": 2.19, "along b": 2.19}, "birefringence_at_long_wavelengths": 0.035, "birefringence_at_589_nm": 0.047, "abbe_number": 16, "onset_of_direct_absorption_at_1_per_μm_eV": 4.04, "onset_above_band_gap_eV": 0.44, "onset_of_direct_absorption_at_10_per_μm_eV": 4.22, "direct_absorption_at_589_nm_per_μm": 0, "efficiency_of_an_ideal_solar_cell_0.5_μm_thick_by_direct_absorption_percent": 0.1}, "structure": {"cell": {"a": 7.425, "b": 12.85, "c": 7.397, "beta": 109.46}, "sites": [["Er", "4g", 0, 0.1665, 0], ["I", "4i", 0.2384, 0, 0.2515], ["I", "8j", 0.2468, 0.1711, 0.7522]], "relaxed_in": "r²SCAN+rVV10", "starting_structure": "a calculated one from the Alexandria database"}, "ground_state": {"method": "r²SCAN+rVV10", "program": "our DFT code", "energy_above_hull_meV_per_atom": 0, "magnetic_order_without_4f_moments": "none"}, "notes_on_the_results": {"notes": ["Every transition is moved up by 0.56 eV, which makes the least direct gap 3.60 eV, as in HSE06. That is also its band gap.", "The transition across r²SCAN+rVV10's least direct gap, at the zone-boundary point k = (0, 1, 0), is forbidden or nearly so: its Kane energy 2|p|²/m is under 0.01 eV. The first transition at that point whose mean Kane energy is 1 eV or more lies 0.56 eV higher.", "Direct absorption that is under 1 per μm, but can still matter in a thick piece, begins at the least direct gap of 3.60 eV.", "The polarisations' onsets lie close together: their spread, from where one reaches 1 per μm to where all do, is 0.06 eV.", "Up to 11 eV, the mean ε₂, smoothed by 0.1 eV, has peaks of 7.3 at 4.7 eV and 6.1 at 8.1 eV.", "Local fields would lower the index and the absorption most for light polarised perpendicular to its layers. In our tests on four layered semiconductors, that index less the one within the layers was 0.2 to 0.6 too high, so a large birefringence may be half the real one, and a small one many times too small or of the wrong sign. If p, d or f levels of I form a band edge, spin–orbit coupling mixes them, which can brighten a weak or forbidden transition, though not one that parity forbids. The 4f electrons of Er are held in the core, so every transition from or to them is missing, and the real crystal can absorb light below these onsets.", "Spin–orbit coupling, which is left out, narrows the least direct gap by an estimated 0.14 eV, and may move the onsets by as much.", "The remaining notes are on the crystal's structure and ground state.", "The ground state's band edges weren't searched for again with spin–orbit coupling, so its gap with that may be too wide."]}, "run_times": {"this_property": ["Our DFT code, HSE06 single point with band energies (8 atoms, 3×3×3 k-mesh, bands at 5 k-points): 2.6 min on 16 vCPUs (Intel Xeon).", "Our DFT code, r²SCAN+rVV10 single point with independent-particle optics (8 atoms, 60 k-points, 30-point k-mesh for the optics, 128 bands, k·p interpolation between the k-points): 2.1 min on 4 vCPUs (Intel Xeon).", "Our DFT code, r²SCAN+rVV10 single point with independent-particle optics (8 atoms, 60 k-points, 1 k-point for the optics, 32 empty bands): 61 s on 4 vCPUs (Intel Xeon).", "Together these used 54 vCPU-minutes."]}}